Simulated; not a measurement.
{"formula": "LaYSc2", "space_group": "Amm2", "property": "Bader charges", "method": {"name": "r²SCAN, with Bader's analysis of the density", "program": "our DFT code", "known_error": "In our tests on over 100 crystals, our DFT code's and VASP's mean charges of an element differed by 0.01 e in the median, and by about 0.3 e at most, in perchlorates, where our DFT code's match a calculation with all the electrons."}, "notes": ["A Bader charge is not an oxidation state: in a salt it's usually smaller, and in an alloy it also counts how the atoms share the space.", "Our own script averages the atoms' charges, and gives any maximum of the density on a bond between two like atoms of a non-metal or metalloid to those atoms.", "Electrons between the atoms, as in an electride, count as an atom's unless the density has a maximum there.", "The remaining notes are on the crystal's structure and ground state.", "r²SCAN can give a metal moments that are too large, or that the real one lacks, and can choose the wrong order."], "caution": "Some of these results are doubtful; see the notes after them.", "structure": {"cell": {"a": 5.414, "b": 3.461, "c": 13.033}, "sites": [["La", "2a", 0, 0, 0], ["Y", "2b", 0.5, 0, 0.3338], ["Sc", "2a", 0, 0, 0.732], ["Sc", "2b", 0.5, 0, 0.6079]], "relaxed_in": "r²SCAN", "starting_structure": "a calculated one from the Alexandria database"}, "values": {"mean_charges_e": {"La": 0.08, "Y": null, "Sc": -0.24}, "mean_basin_volumes_Å3": {"La": 34.8, "Y": 26.6, "Sc": 29.3}, "electrons_outside_the_atoms_per_formula_unit": null}, "ground_state": {"method": "r²SCAN", "program": "our DFT code", "energy_above_hull_meV_per_atom": 71, "magnetic_order": "antiferromagnetic"}, "notes_on_the_results": {"notes": ["The density has maxima away from the nuclei, whose 0.24 electrons per formula unit belong to no atom.", "Some are so faint that a small change of the density could remove them. Y has +0.64 e with them and about +0.52 without, so its charge is not settled.", "The remaining notes are on the crystal's structure and ground state.", "In its magnetic order, a distortion strains the crystal by up to 0.3% and shifts atoms by up to 0.01 Å, which is averaged out in the structure that is given."]}, "run_times": {"this_property": ["Our DFT code, r²SCAN single point with Bader charges, 2 runs (8 atoms, 1,152 k-points, spin-polarised): 2.9 to 6.9 min each on 16 vCPUs (AMD EPYC)."]}}